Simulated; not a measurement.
{"formula": "Rb2SrPbF6", "space_group": "Fm-3m", "property": "band gap", "method": {"name": "HSE06, without phonons or spin–orbit coupling, but for the values that name the coupling", "program": "dft", "known_error": "In our tests on ten halides of Tl or Pb, HSE06 without spin–orbit coupling missed the measured gap by 0.3 eV on average, either way."}, "notes": ["HSE06's band edges were sought on its k-mesh, at points where the ground state's bands lie at or near their edges, and where its own levels pointed to a narrower gap. So a place that symmetry doesn't fix is usually taken from those bands, and is only rough.", "The change that spin–orbit coupling makes to the gap is from HSE06 made self-consistent with it.", "In our tests on five halides of Tl or Pb, HSE06's gap with the coupling was 0.4 to 1.0 eV narrower than the measured one.", "Coordinates of k are in the reciprocal axes of the conventional cell."], "structure": {"cell": {"a": 9.526}, "sites": [["Rb", "8c", 0.25, 0.25, 0.25], ["Sr", "4a", 0, 0, 0], ["Pb", "4b", 0.5, 0.5, 0.5], ["F", "24e", 0.2477, 0, 0]], "relaxed_in": "r²SCAN", "starting_structure": "a calculated one from the Alexandria database"}, "values": {"band_gap_eV": 5.86, "gap_type": "indirect", "valence_top_at": "L", "conduction_bottom_at": "near k = (0.44, 0, 0)", "least_direct_gap_eV": 5.99, "least_direct_gap_at": "L", "band_gap_with_spin_orbit_eV": 5.59, "gap_type_with_spin_orbit": "direct, or nearly so", "least_direct_gap_with_spin_orbit_eV": 5.59}, "ground_state": {"method": "r²SCAN", "program": "dft", "energy_above_hull_meV_per_atom": 79, "band_gap_eV": 5.05, "band_gap_with_spin_orbit_eV": 4.74, "magnetic_order": "none"}, "run_times": {"this_property": ["HSE06 single point with band energies, 2 runs (10 atoms): 10 s (16 k-points, bands at 2 k-points) and 16 s (3×3×3 k-mesh, bands at 4 k-points) on 16 vCPUs (Intel Xeon).", "HSE06+SOC single point with band energies (10 atoms, 16 k-points, bands at 2 k-points): 56 s on 16 vCPUs (Intel Xeon).", "Together these used 22 vCPU-minutes."]}}